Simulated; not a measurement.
{"formula": "Rb3ScSb2Te6", "space_group": "C2/m", "property": "band gap under pressure", "method": {"name": "r²SCAN+rVV10, from cells of slightly less and more volume with the shape and atoms relaxed, at 0 K", "program": "dft", "known_error": "In our tests of r²SCAN on nine mostly stiff crystals without moments, the gap's dE/d ln V was on average 1.0 eV from the measured one and its dE/dP 7 meV per GPa, though a soft crystal's error per GPa can be many times that."}, "notes": ["The slopes leave out spin–orbit coupling, which can change them.", "The remaining notes are on the crystal's structure and ground state.", "The gap in r²SCAN+rVV10 is typically 20 to 30% too narrow, by our tests.", "With spin–orbit coupling a gap in r²SCAN+rVV10 is usually too narrow, so it needn't be nearer the real one than the gap without."], "caution": "Some of these results are doubtful; see the notes after them.", "structure": {"cell": {"a": 7.684, "b": 13.303, "c": 8.79, "beta": 106.93}, "sites": [["Rb", "2a", 0, 0, 0], ["Rb", "4g", 0, 0.3287, 0], ["Sc", "2d", 0, 0.5, 0.5], ["Sb", "4h", 0, 0.1661, 0.5], ["Te", "4i", 0.2436, 0, 0.6969], ["Te", "8j", 0.2259, 0.3389, 0.695]], "relaxed_in": "r²SCAN+rVV10", "starting_structure": "a calculated one from the Alexandria database"}, "values": {"gap_slope_with_pressure_meV_per_GPa": 37.7, "gap_slope_with_log_volume_eV": -1.2, "least_direct_gap_slope_with_log_volume_eV": null, "hydrostatic_bulk_modulus_GPa": 31.8}, "ground_state": {"method": "r²SCAN+rVV10", "program": "dft", "energy_above_hull_meV_per_atom": 0, "band_gap_eV": 1.48, "band_gap_with_spin_orbit_eV": 1.36, "magnetic_order": "none"}, "notes_on_the_results": {"notes": ["With 2% less and more volume (steps of 0.02 in ln V), and the shape and atoms relaxed, the pressure changes by +0.67 and −0.61 GPa, which is a bulk modulus of 31.8 GPa. Each 1% of volume changes a by 0.32%, b by 0.33% and c by 0.35%, and the angles too.", "The r²SCAN+rVV10 gap changes by +24 meV when squeezed and by −24 meV when stretched, so dE/d ln V is −1.20 eV and dE/dP is 37.7 meV per GPa.", "The least direct gap changes by −4 meV when squeezed and by −15 meV when stretched. Those make no single slope. The squeezed side alone gives a dE/d ln V of 0.19 eV and the stretched side −0.73, and neither counts as a result."]}, "run_times": {"this_property": ["r²SCAN+rVV10 relaxation in a fixed cell, 7 runs (12 atoms, 100 k-points): from 10 s (3 steps) to 45 s (4 steps) on 16 vCPUs, summing to 3.0 min.", "r²SCAN+rVV10 single point with band energies, 3 runs (12 atoms, 3×3×3 k-mesh, bands at 35 k-points): 4 to 7 s each on 16 vCPUs (AMD EPYC), summing to 16 s.", "Together these used 53 vCPU-minutes."]}}